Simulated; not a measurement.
{"formula": "CuCr2S4", "space_group": "Fd-3m", "property": "magnetic moments under pressure", "method": {"name": "r²SCAN, from cells of slightly less and more volume with the shape and atoms relaxed, at 0 K", "program": "dft", "known_error": "In our tests of r²SCAN on three strongly magnetic metals, the net moment's fall with pressure was within 12% of the measured one in two of them, but three times too small in YFe₂, and in 29 crystals whose d ln m/d ln V was 1 or more, another meta-GGA found no magnetic order in half, and typically differed by a factor of two in the rest."}, "notes": ["The remaining notes are on the crystal's structure and ground state.", "Without a U, r²SCAN can turn an insulating sulfide or selenide with moments into a metal, as r²SCAN did GaV₄S₈ in our tests, though most such metals had no gap in HSE06 either.", "r²SCAN can give a metal moments that are too large, or that the real one lacks, and can choose the wrong order."], "values": {"log_moment_slope_with_log_volume": 0.61, "hydrostatic_bulk_modulus_GPa": 97.5}, "structure": {"origin_choice": 2, "cell": {"a": 9.837}, "sites": [["Cu", "8a", 0.125, 0.125, 0.125], ["Cr", "16d", 0.5, 0.5, 0.5], ["S", "32e", 0.2573, 0.2573, 0.2573]], "relaxed_in": "r²SCAN", "starting_structure": "a measured one from the Crystallography Open Database"}, "ground_state": {"method": "r²SCAN", "program": "dft", "energy_above_hull_meV_per_atom": 0, "magnetic_order": "ferromagnetic"}, "notes_on_the_results": {"notes": ["With 2% less and more volume (steps of 0.02 in ln V), and the shape and atoms relaxed, in the same magnetic order, the pressure changes by +2.04 and −1.86 GPa, which is a bulk modulus of 97.5 GPa.", "The integral of the spin density's size, which is 1.01 μB per atom, changes by −1.22% when squeezed and by +1.23% when stretched, so d ln m/d ln V is 0.61. The net moment changes by −0.003 and +0.002 μB per formula unit."]}, "run_times": {"this_property": ["r²SCAN relaxation in a fixed cell, 3 runs (14 atoms, 7×7×7 k-mesh, spin-polarised): from 9 s (1 step) to 13 s (3 steps) on 16 vCPUs (AMD EPYC), summing to 31 s."]}}